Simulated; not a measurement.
{"fragment": "BH2", "formula": "BH2", "covered_by": "N(CH3)2*, 3 in the cell, or 2.7 a nm²", "face": "Mo(110)", "about": "Part of a network of reactions for the thermal atomic layer deposition of Mo on itself. The slab was cut from the crystal at rev-vdW-DF2's lattice (a = 3.149 Å), and is 6.7 Å thick, with its lowest 50% of atoms held. In rev-vdW-DF2's tests of this slab with Cl, CO and an adatom, a finer k-mesh than the energies' moved an energy of adsorption by up to 0.03 eV (1.5%), a wider cell (where the site was the same) by 0.02 eV (0.8%), and more held layers by 0.02 eV (0.9%), where the percentages are of those energies' mean size. ", "method": "Plane-wave PAW DFT in our DFT code. rev-vdW-DF2 made the structures and vibrations, from starts that learned potentials proposed, and r²SCAN+rVV10, optB88-vdW and RPBE are single points on those structures. optB88-vdW is close kin to rev-vdW-DF2, so their agreement shows little. RPBE has no dispersion, so it binds large fragments too weakly, to the slab and to each other. A star marks what is adsorbed. Energies are electronic, with no zero-point energy unless they say so. PET-MAD ran with D3 dispersion. The slab is Mo64, with its lowest 32 atoms held, in a cell of 1.12 nm² by 22.5 Å, with a dipole correction. Its k-mesh is 2×2 shifted for structures and 3×3 for energies, which are extrapolated from a Gaussian smearing of 0.2 eV. Each energy had a search for lower electronic states. rev-vdW-DF2's also tested for a magnet, and the other methods have spin only where it found one. In a bond or a structure the slab's atoms are marked (s) and the layer's (l), and z is from the slab's highest atom under the layer alone. Atoms count as bonded within 1.22 times the sum of their covalent radii plus 0.1 Å, and hollows of different stacking aren't told apart. Wavenumbers are with the slab held still, so by the reduced mass the stretch of a bond to one of its atoms is too low, by up to about half where that atom is much the lighter. The layer is held still too, so the stretch of a heavy atom's bond to one of its light atoms can be several times too low. The layer's copies are spectators, and whatever the equation names is added to them. Every structure has that same count, which stay whole on the slab but are arranged anew, and its energy is taken against the layer alone, as its own search arranged it, which needn't be the lowest way. What is added can squeeze the spectators into the rest of a small cell, which can cost more than on a wide face at this coverage. Only a metal atom that is added, bare or in a complex, may bond to spectators, and not if one of its ligands is their like. Any other bond to one counts as another species, and so as another step. Whether such a layer would form, or last at a process's temperature, isn't tested here.", "the_layer_alone_in_rev-vdW-DF2": {"copies_by_their_bonds": {"N to 2 Mo": 3}}, "known_errors": ["Against 9 binding energies of H, O and small molecules on Ru, Rh and Ir, derived from measurements, the mean absolute error was 0.33 eV (29% of the mean size) in rev-vdW-DF2, 0.49 (43%) in r²SCAN+rVV10, 0.33 (29%) in optB88-vdW and 0.29 (25%) in RPBE. In rev-vdW-DF2, all of them were too strong. RPBE's error is mostly that of NH₃ and two alkanes, which it binds too weakly or not at all. In rev-vdW-DF2, 7 differences between them of over 0.2 eV (0.61 on average) were 25% off, and 100% had the right sign. So rev-vdW-DF2 missed our pass mark (0.2 eV and 25%, with differences under 50% off and 85% right in sign). Trends between faces are barely tested. No measured case had a halogen, a precursor or a large ligand, or was on Mo or a compound.", "That check is of clean faces. Among spectators only two values were checked, water's binding among O on Ru and CO's barrier to burning among O on Rh (with 0.44 of a layer, against the measured 0.5), and the mean absolute error was 0.18 eV (20% of the mean size) in rev-vdW-DF2, 0.33 (37%) in r²SCAN+rVV10, 0.18 (21%) in optB88-vdW and 0.27 (30%) in RPBE. These are too few for a pass.", "A lower arrangement may exist. A fragment that is no step's reactant has seldom had such a start.", "Of 161 random states and tops on covered faces, a search twice as long from another seed found one lower by over 0.1 eV for 29 (18%), by 1.12 eV at most, and only a higher one for 25. It found one for 1 of the 2 that had none.", "In 14 random cases with no spin in the narrower cells, VASP's r²SCAN+rVV10 gave the saddles' heights over their two ends within 0.008 eV of this program's on average (1.0% of their mean size), and 0.04 eV at worst."], "search": "The learned potential PET-MAD relaxed 72 starts, and then 32 changes to the lowest. Some were set aside, as a spectator broke up (10 starts). Another learned potential relaxed the lowest again. DFT relaxed 4 of the proposed structures.", "reaction": "BH3(g) → BH2* + 0.5 H2(g)", "its_energy_eV": {"covered": {"rev-vdW-DF2": -2.53, "r²SCAN+rVV10": -2.74, "optB88-vdW": -2.38, "RPBE": -2.06, "range": "0.68 eV, 28% of their mean size (0.36 eV without RPBE)", "signs": "agree"}, "clean": {"rev-vdW-DF2": -2.46, "r²SCAN+rVV10": -2.66, "optB88-vdW": -2.31, "RPBE": -2.05}}, "rise_from_the_clean_face_eV": {"rev-vdW-DF2": -0.07, "r²SCAN+rVV10": -0.09, "optB88-vdW": -0.07, "RPBE": -0.01, "range": "0.08 eV, of values near zero (0.02 eV without RPBE)", "signs": "too near zero to tell"}, "in_rev-vdW-DF2": {"bonded": "B to 4 Mo; H to 1 Mo (×2)", "bonded_on_the_clean_face": "B to 4 Mo; H to 1 Mo (×2)", "bonds_to_the_slab_Å": {"B1–Mo(s)": [2.15, 2.16, 2.64, 2.65], "H2–Mo(s)": [2.14], "H3–Mo(s)": [2.09]}, "own_bonds_Å": {"B1–H2": 1.25, "B1–H3": 1.25}, "bader_charge_e": -0.75, "bader_charges_e": {"B1": 0.34, "H2": -0.54, "H3": -0.54}, "work_function_eV": {"the_layer_alone": 3.48, "with_it": 3.45}, "wavenumbers_cm-1": "201 353 404 469 493 596 1035 2141 2257", "to_the_nearest_spectators_Å": ["H2–H(l) 2.49", "H2–H(l) 3.13", "H3–H(l) 3.46"], "structure_Å": "B1 0.00 0.00 1.39; H2 0.58 0.91 2.01; H3 -0.64 -0.89 1.99; Mo(s) -0.88 -1.33 -0.04; Mo(s) -1.80 1.23 -0.10; Mo(s) 1.87 -1.28 0.02; Mo(s) 0.96 1.29 -0.06; H(l) 2.49 -0.05 3.30; H(l) 1.57 3.64 3.18; H(l) -0.29 -4.33 2.08"}, "run_times": ["a search for a fragment's layers with the learned potential PET-MAD (136 atoms): 2,316 s on 16 vCPUs (AMD EPYC).", "anneals by molecular dynamics, and relaxations with a learned potential, and not DFT (91 atoms): 99 s on one shared H100.", "relaxations with a learned potential, and not DFT, 2 runs (91 to 94 atoms): 2 s each on one shared H100.", "rev-vdW-DF2 relaxation of a slab in our DFT code, 9 runs (91 to 94 atoms): 76 to 219 s each on 16 vCPUs (AMD EPYC, Intel Xeon).", "rev-vdW-DF2 single point on a slab in our DFT code, with a search for lower electronic states, 4 runs (91 to 94 atoms): 29 to 574 s each on 16 vCPUs (AMD EPYC, Intel Xeon).", "a search for a fragment's poses with the learned potential PET-MAD (67 atoms): 129 s on 16 vCPUs (AMD EPYC).", "a search for a fragment's poses among spectators with the learned potential PET-MAD (94 atoms): 297 s on 16 vCPUs (Intel Xeon).", "r²SCAN+rVV10 single point on a slab in our DFT code, with a search for lower electronic states, 2 runs (91 to 94 atoms): 183 to 415 s each on 16 vCPUs (Intel Xeon).", "optB88-vdW single point on a slab in our DFT code, with a search for lower electronic states, 2 runs (91 to 94 atoms): 137 to 175 s each on 16 vCPUs (Intel Xeon).", "RPBE single point on a slab in our DFT code, with a search for lower electronic states, 2 runs (91 to 94 atoms): 36 to 63 s each on 16 vCPUs (AMD EPYC, Intel Xeon).", "rev-vdW-DF2 force constants of an adsorbate by finite differences in our DFT code (94 atoms): 1,027 s on 16 vCPUs (Intel Xeon)."]}